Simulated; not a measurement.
{"formula": "Fr2KYbF6", "space_group": "Fm-3m", "property": "magnetic ground state among collinear orders", "method": {"name": "r²SCAN", "program": "dft", "known_error": "On compounds of Ce, Yb and the actinides in our tests, it told rightly whether a magnet has a net moment or is an antiferromagnet in 29 of 41, and gave moments to 30 of 43 that have no magnetic order."}, "notes": ["The moments are spins alone, and a site's is that within a sphere whose radius is about 0.4 of its atom's shortest bond.", "The values with spin–orbit coupling rest on a further run, with no atom moved and the spins started along c. All the others leave it out.", "Nearly all the compounds of Fr from which the hull is built are copies of like elements' compounds, so a missing competing phase is likelier than usual.", "r²SCAN binds trivalent Yb too weakly, by about 0.6 eV for each Yb atom beyond its usual error, and divalent YbCl₂ by 0.4, in our tests against measurement. It also puts Yb's filled 4f levels too high, which narrows the gap of a compound of divalent Yb or closes it.", "Beside the open 4f shell of trivalent Ce, Eu or Yb, the gap in r²SCAN usually opens at the 4f levels, and was 4 to 8 times too narrow in our tests on five oxides.", "With spin–orbit coupling a gap in r²SCAN is usually too narrow, so it needn't be nearer the real one than the gap without."], "caution": "Some of these results are doubtful; see the notes after them.", "values": {"magnetic_order": "ferromagnetic", "kind_of_order_is_decided_in_this_method": false, "net_moment_μB_per_formula_unit": 1.0, "magnetisation_T": 0.055, "site_moments_μB": {"Yb": 0.96}, "with_spin_orbit": {"sizes_of_spin_moments_μB": {"Yb": 0.89}, "net_spin_moment_μB_per_formula_unit": 0.92}, "without_it_on_the_same_k_points": {"sizes_of_spin_moments_μB": {"Yb": 0.96}, "net_spin_moment_μB_per_formula_unit": 1.0}, "list_of_orders_from_another_structure_or_filling": [{"order": "spins opposed in half of the Yb–Yb pairs at 6.68 Å", "energy_meV_per_magnetic_atom": -0.2}, {"order": "spins opposed in 2/3 of the Yb–Yb pairs at 6.68 Å", "energy_meV_per_magnetic_atom": -0.1}, {"order": "parallel spins", "energy_meV_per_magnetic_atom": 0}]}, "structure": {"cell": {"a": 9.452}, "sites": [["Fr", "8c", 0.25, 0.25, 0.25], ["K", "4a", 0, 0, 0], ["Yb", "4b", 0.5, 0.5, 0.5], ["F", "24e", 0.2735, 0, 0]], "relaxed_in": "r²SCAN", "starting_structure": "a guess, made by putting other elements into another crystal's structure, with its cell estimated from like compounds, by learned potentials and a fit to DFT's volumes"}, "ground_state": {"method": "r²SCAN", "program": "dft", "energy_above_hull_meV_per_atom": 0}, "notes_on_the_results": {"notes": ["By their coarse meshes of k-points, the list's energies can be several meV off.", "The runs in the list of orders had another structure, spin state or filling of the orbitals than the ground state, so their energies don't measure the coupling of its spins.", "The lowest orders that were compared lie within 1 meV per magnetic atom of each other, so in this method the crystal would order only below about 10 K, if at all, unless other pairs of spins couple more strongly.", "The magnetic order is undecided, since the lowest states are too close to rank with confidence. One of them has opposed spins and no net moment, and the values are for another.", "This is the lowest state found from 12 collinear starts. The list's distances and energies, per Yb, are from rougher runs with fewer k-points, on one structure close to the final one. With the two compared states relaxed and with the full k-points, the best other state lies within 0.1 meV per Yb of it.", "Parallel spins gain 535 meV per Yb on leaving the crystal's symmetry, under which the electrons share a degenerate level's orbitals equally. That comes from filling some of those orbitals rather than others, together with the distortion, and mostly from the filling if the atoms hardly move.", "Spin–orbit coupling, which the search of orders leaves out, splits an f shell's levels by itself, so the real crystal may gain nothing by distorting.", "A distortion to a lower symmetry shifts atoms by up to 0.02 Å, which is averaged out in the structure that is given."]}}